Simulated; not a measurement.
{"series": "Scattering at Ru(11-20), with roughness on the atoms' scale", "what_changes": "the roughness", "about": "These values are gathered from the members' own records, and the series may have further members that aren't given here. A pair of members is compared in the methods that have both. The methods disagree on it if two put it in opposite orders, each by more than any stated margin, and it's otherwise too close to tell if one is within that margin. Signs are counted likewise. A percentage is null where the mean size is within the margin. Agreement between methods doesn't show that they're right.", "quantities": [{"quantity": "drift_lost", "methods_and_checks": ["Plane-wave PAW DFT in the DFT code gave the probabilities with which the face reflects each Bloch state at the Fermi level of a half-infinite crystal into each other one. Boltzmann's equation then gave what that costs a current along the face, with the crystal's own band velocities and one mean free path for all states. Nothing is fitted. Structures were relaxed in r²SCAN (with rVV10 under a sheet), in cells about 1 nm wide, but for steps and ordered layers. A learned potential first relaxed any defects and roughness, and annealed or melted any cover that was laid at random, which may have ordered. All methods share those structures. Faces and their endings were chosen by their geometry, and not by their energies. drift_lost is 0 for a face that keeps every electron's velocity along it, and 1 for a diffuse one, and it passes 1 where electrons are turned back. One minus it is the specularity that gives a thick film the same resistivity under Fuchs' boundary condition on this crystal's own Fermi surface. That isn't the one that the free-electron formula would fit, nor the share that keeps its wavevector. The added resistivity times the thickness is for one such face on a film that is much thicker than the mean free path, and doesn't depend on that path. Both are means over the current's directions in the face, unless one is named. A point defect's cross-section is the rise in drift_lost over the flat bare face's, times the area for each defect. The atoms are frozen. Left out are roughness on scales beyond the cell, any conduction by surface states or by a covering layer itself, collisions while an electron lingers at the face, and a thin film's own quantised bands. This method missed its lab check. The main method differed from 14 measured rises in resistivity of thin single-crystal films, of 6 elemental metals, by a factor of 1.8 on average (all too low), with a guessed roughness or cover and the other face diffuse. In the one magnet it was over fourfold too low. It differed from 12 measured effects of covering or roughening a face by a factor of 2.0 on average, and on differences between one metal's covers did hardly better than predicting none. Nearly all of those measurements are from one laboratory. No compound has a firm check. Earlier calculations of scattering at faces missed too. For adsorbates in eight small cells, a cutoff of 570 eV, a thicker slab and a denser self-consistent mesh each moved drift_lost by at most 1.5%, four times the summed k-points by at most 3% (but one bare face's by 7%), and a deeper and finer relaxation by at most 6%. Cells 1.5 times as wide moved it by at most 3% for four rough faces and by +13% for an oxidised one, and raised four lone adsorbates' cross-sections by 0 to 23%. A smearing of 0.2 eV can itself change a face's reflections. Quantum wave packets, in tight-binding models fitted to DFT, were run on wide unrelaxed films 4 to 10 nm thick, with a lifetime of 15 fs. Their rise over the bulk's resistivity was the following multiple of this model's for the same finite film: 1.07 to 1.4 for rough Cu(111) and Cu(100), 1.4 to 1.6 for rough Rh(111), 1.6 to 2.4 for rough Mo(100), 0.8 to 0.9 for flat Cu(111), 1.2 to 1.3 for flat Rh(111), and 1.6 to 1.9 for flat Mo(100). On flat Cu(100) they gave a rise of 2 to 4%, where this model gives under 0.5%."], "members": [{"member": "flat and bare", "r²SCAN": 0.628, "PBEsol": 0.617, "LAK": 0.645}, {"member": "a quarter of a further layer, on random sites", "note": "A whole layer of the conductor is 1.35 Å thick.", "r²SCAN": 0.784, "PBEsol": 0.775, "LAK": 0.785}, {"member": "half of a further layer, on random sites", "note": "A whole layer of the conductor is 1.35 Å thick.", "r²SCAN": 0.809, "PBEsol": 0.8, "LAK": 0.811}, {"member": "three quarters of a further layer, on random sites", "note": "A whole layer of the conductor is 1.35 Å thick. Its two samples' drift_lost differs by 0.05.", "r²SCAN": 0.806, "PBEsol": 0.802, "LAK": 0.805}, {"member": "about half of a further layer, on the sites nearest to one point", "note": "It has one in each 80 Å². A whole layer of the conductor is 1.35 Å thick.", "r²SCAN": 0.765, "PBEsol": 0.755, "LAK": 0.773}, {"member": "about one further layer's atoms, heaped two layers high about one point", "note": "It has one in each 80 Å². A whole layer of the conductor is 1.35 Å thick.", "r²SCAN": 0.808, "PBEsol": 0.802, "LAK": 0.803}, {"member": "half of a further layer, as a strip between two straight steps", "note": "A whole layer of the conductor is 1.35 Å thick. Its steps are about 14.1 Å apart.", "r²SCAN": 0.798, "PBEsol": 0.798, "LAK": 0.802}], "agreement": {"margin": 0.02, "all methods": {"on_each_member's_sign": {"agree": 7, "disagree": 0}, "on_each_pair's_order": {"agree": 11, "disagree": 0, "too_close_to_tell": 10}}, "PBEsol against r²SCAN": {"on_each_member's_sign": {"agree": 7, "disagree": 0}, "on_each_pair's_order": {"agree": 13, "disagree": 0, "too_close_to_tell": 8}, "mean_difference": -0.007, "mean_absolute_difference_as_percent_of_the_mean_size": 0.9, "mean_absolute_difference_in_changes_between_members_as_percent_of_their_mean_size": 7.4}, "LAK against r²SCAN": {"on_each_member's_sign": {"agree": 7, "disagree": 0}, "on_each_pair's_order": {"agree": 11, "disagree": 0, "too_close_to_tell": 10}, "mean_difference": 0.00371, "mean_absolute_difference_as_percent_of_the_mean_size": 0.7, "mean_absolute_difference_in_changes_between_members_as_percent_of_their_mean_size": 13.4}}}]}